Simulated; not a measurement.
{"formula": "Ca2TiPt4Si3", "space_group": "P-4m2", "property": "plasma frequency and Fermi velocity", "method": {"name": "r²SCAN", "program": "The DFT code and BoltzTraP2 26.3.1", "known_error": "In our tests on 28 metals, its plasma frequencies missed the measured ones by 13% in the median and were mostly too high, most of all in the magnets Fe and FeSn, at 1.7 and 2.6 times the measured."}, "notes": ["BoltzTraP2 interpolated the bands from 288 irreducible k-points. The sums over the Fermi surface are at 300 K, without spin–orbit coupling. The plasma frequency is Drude's, unscreened. All electrons are taken to have one mean free path λ, which isn't calculated. Correlations that make electrons heavier are left out."], "values": {"plasma_frequency_eV": 3.02, "rms_fermi_velocity_1e5_m_per_s": 3.11, "resistivity_times_mean_free_path_1e-16_ohm_m2": 17.8, "lowest_plasma_frequency_eV": 2.42, "highest_plasma_frequency_eV": 3.28, "resistivity_times_mean_free_path_along_best_axis_1e-16_ohm_m2": 14.8, "resistivity_times_mean_free_path_along_worst_axis_1e-16_ohm_m2": 30.1}, "structure": {"cell": {"a": 4.086, "c": 10.598}, "sites": [["Ca", "2g", 0, 0.5, 0.2575], ["Ti", "1a", 0, 0, 0], ["Pt", "1c", 0.5, 0.5, 0.5], ["Pt", "1d", 0, 0, 0.5], ["Pt", "2g", 0, 0.5, 0.8579], ["Si", "1b", 0.5, 0.5, 0], ["Si", "2g", 0, 0.5, 0.6327]], "relaxed_in": "r²SCAN", "starting_structure": "a calculated one from the Alexandria database"}, "ground_state": {"method": "r²SCAN", "program": "dft", "energy_above_hull_meV_per_atom": 48, "magnetic_order": "none"}, "notes_on_the_results": {"notes": ["The plasma frequency is 3.28 eV in the ab plane and 2.42 along c, with a root mean square of 3.02. On their own k-mesh, these sums have 0.64 states per eV and atom at the Fermi level.", "The resistivity times λ is 14.8 × 10⁻¹⁶ Ω m² in the ab plane and 30.1 along c, with a harmonic mean of 17.8."]}, "run_times": {"this_property": ["r²SCAN single point with band energies (10 atoms, 256 k-points, bands at 50 k-points): 23 s on 4 vCPUs (AMD EPYC).", "r²SCAN single point with band energies, 4 runs (10 atoms, 256 k-points): from 12 s (bands at 126 k-points) to 26 s (bands at 320 k-points) on 16 vCPUs (AMD EPYC), summing to 77 s.", "BoltzTraP2, band interpolation and Boltzmann transport, 3 runs (10 atoms): from 3 s (6 bands, 50 irreducible k-points) to 3 s (7 bands, 288 irreducible k-points) on 4 vCPUs (Intel Xeon), summing to 9 s.", "Together these used 23 vCPU-minutes."]}}